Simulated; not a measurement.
{"formula": "LaRhIn", "space_group": "P-62m", "property": "Bader charges", "method": {"name": "r²SCAN, with Bader's analysis of the density", "program": "our DFT code", "known_error": "In our tests on over 100 crystals, our DFT code's and VASP's mean charges of an element differed by 0.01 e in the median, and by about 0.3 e at most, in perchlorates, where our DFT code's match a calculation with all the electrons."}, "notes": ["Sites are numbered by element in the order of the structure's list, and are given only where an element's atoms differ by 0.05 e or more.", "A Bader charge is not an oxidation state: in a salt it's usually smaller, and in an alloy it also counts how the atoms share the space.", "Our own script averages the atoms' charges, and gives any maximum of the density on a bond between two like atoms of a non-metal or metalloid to those atoms.", "Electrons between the atoms, as in an electride, count as an atom's unless the density has a maximum there.", "The remaining notes are on the crystal's structure and ground state.", "A real form can lie above another if it is made at high pressure or temperature. DFT can also misrank two forms, as r²SCAN puts rutile above anatase, and hcp Co above bcc."], "caution": "The crystal's structure or ground state is in some doubt; see the notes after the results.", "values": {"mean_charges_e": {"La": 1.39, "Rh": -1.33, "In": -0.06}, "charges_of_unlike_sites_e": {"Rh1": -1.22, "Rh2": -1.38}, "mean_basin_volumes_Å3": {"La": 22.1, "Rh": 24.9, "In": 22.7}}, "structure": {"cell": {"a": 7.655, "c": 4.123}, "sites": [["La", "3f", 0.4144, 0, 0], ["Rh", "1a", 0, 0, 0], ["Rh", "2d", "1/3", "2/3", 0.5], ["In", "3g", 0.7556, 0, 0.5]], "relaxed_in": "r²SCAN", "starting_structure": "a calculated one from the Materials Project"}, "ground_state": {"method": "r²SCAN", "program": "our DFT code", "energy_above_hull_meV_per_atom": 14, "magnetic_order": "none"}, "notes_on_the_results": {"notes": ["The remaining notes are on the crystal's structure and ground state.", "The crystal lies 14 meV per atom above another structure of this formula, one built by analogy with a form of LuRhIn, in space group Pnma."]}, "run_times": {"this_property": ["Our DFT code, r²SCAN single point with Bader charges (9 atoms, 588 k-points): 38 s on 4 vCPUs (AMD EPYC)."]}}